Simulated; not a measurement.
{"material": "amorphous Si₅₆Mg₄₄ oxynitride with 21% N", "family": "silicate glasses and oxynitrides", "design": {"base": "Si", "second": "Mg", "second_percent": 44, "third": null, "third_percent": 0, "fourth": null, "fourth_percent": 0, "nitrogen": 21}, "nominal_atomic_percent": {"Mg": 18.24, "N": 12.29, "O": 46.24, "Si": 23.22}, "method": "One cell of this glass, which learned potentials quenched from the melt and DFT then relaxed. One cell's values scatter about the glass's. Springs kept the hot anions from pairing. So fast a quench leaves more disorder than a real glass has, and the composition may really crystallise or unmix. VASP then calculated the cells in r²SCAN+rVV10 at one k-point, without spin. A cell counts as relaxed if no force is over 0.15 eV/Å. A learned potential proposes how the ions follow a strain or a field, and directions in which it slides are pinned. That can leave one cell's modulus a fifth too high. The moduli are Voigt's averages, an upper bound. Neighbours are counted within 1.32 times the cation's usual distance to its three nearest anions, and their means are over the cations. The mean bond length averages each kind of bond's median. The formation energy is from the elements' crystals and molecules, whose runs had their own cutoff and k-meshes, with no correction. The electrons' responses are plain r²SCAN's. The spectrum is of independent electrons on a finer mesh, with the empty bands raised by HSE06's shift. Tauc's line is fitted where α is 30,000 to 200,000 per cm, and no gap is given where it ends well below the cells' lowest transitions. The index is at 633 nm, from ε∞ in a finite field, with that spectrum's dispersion.", "check_against_measurements": {"summary": "Against measurements on dense films and bulk glasses of oxides and oxynitrides, this method's mean error, and its root-mean-square error in a change, were: density 1% low and 5% (45 cases); Young's modulus 18% low and 21% (29 cases); index 1% high and 3% (34 cases); dielectric constant κ 3% low and 37% (76 cases); Tauc gap 13% low and 23% (31 cases, and 1 with no value). Over amorphous materials of all sorts, they were 1% high and 2% for 50 bond lengths, and 1% high and 13% for 53 coordination numbers. No formation energy or thermal conductivity was compared.", "properties": {"density": {"bar": "met", "least_change_taken_as_resolved": "12%"}, "Young's modulus": {"bar": "missed, with an error in a change of 21% (23% among films), against a bar of 11% and 64% for predicting no change", "least_change_taken_as_resolved": "26%"}, "refractive index": {"bar": "missed, with an error in a change of 4.1% among films, against a bar of 3.5% and 19% for predicting no change", "least_change_taken_as_resolved": "7%"}, "dielectric constant κ": {"bar": "missed, with an error in a change of 37% (45% among films), against a bar of 15% and 90% for predicting no change", "least_change_taken_as_resolved": "45%"}, "Tauc gap": {"bar": "missed, with an error in a change of 23%, against a bar of 9% and 39% for predicting no change", "least_change_taken_as_resolved": "26%"}, "mean bond length": {"bar": "missed, with an error in a change of 2.7% among films, against a bar of 2% and 22% for predicting no change", "least_change_taken_as_resolved": "4%"}, "mean coordination number": {"bar": "missed, with an error in a change of 13% (15% among films), against a bar of 10% and 69% for predicting no change", "least_change_taken_as_resolved": "17%"}}}, "atoms_in_the_cell": {"Mg": 18, "N": 12, "O": 46, "Si": 23}, "density_g_per_cm3": 2.783, "youngs_modulus_gpa": 123.218, "mean_coordination": 4.171, "mean_bond_length_angstrom": 1.826, "formation_energy_ev_per_atom": -2.577, "static_dielectric_constant": 7.513, "refractive_index": 1.673, "tauc_gap_ev": 5.292, "bulk_modulus_gpa": 87.891, "shear_modulus_gpa": 48.651, "electronic_dielectric_constant": 2.751, "hse06_gap_between_levels_at_gamma_ev": 4.619, "failures": [], "structure_from_the_learned_potential": {"cubic_cell_side_angstrom": 10.603, "positions_angstrom": {"Mg": [[6.338, 7.376, 5.167], [8.074, 10.086, 2.646], [5.28, 0.713, 1.023], [5.236, 0.099, 3.848], [2.574, 4.68, 9.453], [4.017, 8.869, 9.546], [0.454, 10.555, 1.412], [10.225, 9.889, 8.986], [9.381, 6.771, 0.389], [3.624, 7.137, 6.617], [2.981, 8.431, 1.886], [9.082, 6.756, 5.985], [0.14, 5.453, 8.186], [10.523, 3.596, 5.609], [7.258, 4.393, 5.227], [5.016, 5.965, 2.319], [9.867, 2.152, 10.6], [2.605, 1.627, 5.412]], "N": [[9.943, 10.568, 3.154], [9.07, 8.153, 2.369], [2.746, 2.113, 3.417], [5.244, 1.776, 8.085], [6.357, 7.548, 2.784], [4.528, 0.633, 5.697], [6.871, 9.917, 0.963], [6.805, 2.417, 5.838], [4.483, 4.97, 9.915], [2.926, 5.585, 5.517], [5.202, 7.622, 0.245], [0.159, 5.588, 6.15]], "O": [[7.56, 1.113, 9.516], [1.185, 8.959, 2.46], [4.53, 4.236, 3.607], [7.284, 3.632, 8.785], [10.467, 8.184, 10.039], [2.676, 1.961, 8.734], [4.169, 0.197, 10.145], [4.158, 3.213, 5.985], [4.261, 7.239, 8.419], [9.291, 1.555, 5.372], [1.391, 4.264, 2.259], [0.101, 1.286, 8.92], [9.129, 5.607, 9.303], [0.924, 3.774, 8.906], [0.827, 1.865, 1.32], [8.584, 3.224, 0.914], [1.045, 0.063, 5.235], [3.847, 3.374, 1.311], [7.663, 8.028, 6.601], [5.584, 5.537, 5.538], [5.736, 2.46, 10.543], [0.957, 6.387, 3.695], [8.155, 5.15, 6.884], [2.4, 8.516, 10.602], [4.634, 9.528, 2.212], [6.666, 6.22, 8.918], [1.624, 6.365, 9.117], [3.121, 6.456, 2.226], [3.467, 10.143, 7.821], [10.23, 8.478, 4.831], [0.316, 2.459, 3.909], [6.214, 4.542, 1.419], [9.432, 0.052, 0.238], [4.7, 8.535, 5.72], [8.372, 5.758, 1.789], [5.306, 1.702, 2.709], [8.147, 9.291, 9.025], [0.144, 9.209, 7.332], [7.829, 3.812, 3.477], [7.185, 0.088, 4.288], [5.851, 9.574, 7.788], [0.83, 6.44, 0.983], [1.178, 2.438, 6.621], [1.854, 7.907, 5.794], [7.939, 0.069, 6.816], [8.016, 6.428, 4.412]], "Si": [[1.142, 2.306, 8.24], [4.666, 9.849, 6.665], [7.917, 10.332, 10.313], [1.422, 6.264, 5.288], [4.136, 2.801, 2.833], [10.43, 0.932, 4.388], [5.183, 6.493, 9.548], [7.805, 5.162, 8.458], [1.622, 5.861, 2.317], [1.379, 2.672, 2.612], [10.335, 8.86, 3.211], [0.718, 9.118, 5.896], [1.262, 7.438, 10.264], [7.441, 9.314, 7.512], [5.096, 3.895, 0.401], [4.249, 4.68, 5.198], [7.717, 1.047, 5.521], [6.519, 2.272, 9.106], [7.837, 4.156, 1.943], [5.842, 8.569, 1.469], [3.894, 0.916, 8.748], [7.985, 6.979, 2.89], [5.287, 2.045, 6.373]]}}, "structure_relaxed_by_dft": {"cubic_cell_side_angstrom": 10.585, "positions_angstrom": {"Mg": [[6.328, 7.36, 5.154], [8.058, 10.057, 2.655], [5.276, 0.704, 1.029], [5.225, 0.092, 3.844], [2.564, 4.719, 9.446], [4.004, 8.85, 9.525], [0.457, 10.527, 1.408], [10.209, 9.894, 8.971], [9.357, 6.768, 0.389], [3.613, 7.12, 6.606], [2.98, 8.433, 1.89], [9.066, 6.748, 5.97], [0.141, 5.452, 8.173], [10.499, 3.6, 5.586], [7.247, 4.39, 5.218], [5.008, 5.949, 2.318], [9.862, 2.14, 0.002], [2.596, 1.634, 5.404]], "N": [[9.926, 10.545, 3.15], [9.062, 8.128, 2.368], [2.742, 2.112, 3.415], [5.223, 1.777, 8.076], [6.349, 7.53, 2.787], [4.505, 0.633, 5.69], [6.866, 9.891, 0.969], [6.789, 2.411, 5.838], [4.479, 4.959, 9.894], [2.915, 5.583, 5.49], [5.19, 7.615, 0.242], [0.157, 5.585, 6.145]], "O": [[7.542, 1.096, 9.491], [1.195, 8.941, 2.478], [4.531, 4.232, 3.597], [7.277, 3.622, 8.777], [10.43, 8.191, 10.032], [2.652, 1.919, 8.721], [4.176, 0.181, 10.135], [4.139, 3.209, 5.972], [4.258, 7.226, 8.4], [9.278, 1.571, 5.36], [1.391, 4.26, 2.242], [0.073, 1.303, 8.893], [9.123, 5.599, 9.299], [0.94, 3.783, 8.893], [0.84, 1.852, 1.305], [8.564, 3.201, 0.9], [1.045, 0.066, 5.224], [3.837, 3.365, 1.31], [7.649, 8.01, 6.584], [5.574, 5.526, 5.54], [5.724, 2.441, 10.532], [0.943, 6.384, 3.682], [8.144, 5.138, 6.876], [2.389, 8.532, 0.008], [4.628, 9.513, 2.215], [6.665, 6.213, 8.918], [1.623, 6.392, 9.084], [3.121, 6.454, 2.218], [3.464, 10.105, 7.815], [10.201, 8.464, 4.839], [0.311, 2.465, 3.888], [6.203, 4.526, 1.418], [9.424, 0.06, 0.234], [4.694, 8.509, 5.705], [8.356, 5.737, 1.781], [5.306, 1.695, 2.711], [8.132, 9.263, 9.013], [0.158, 9.192, 7.334], [7.82, 3.784, 3.471], [7.169, 0.078, 4.295], [5.845, 9.566, 7.766], [0.832, 6.439, 0.971], [1.173, 2.444, 6.6], [1.858, 7.903, 5.773], [7.956, 0.065, 6.808], [7.997, 6.391, 4.407]], "Si": [[1.135, 2.311, 8.22], [4.654, 9.827, 6.648], [7.907, 10.309, 10.301], [1.411, 6.258, 5.277], [4.135, 2.793, 2.83], [10.411, 0.94, 4.375], [5.179, 6.482, 9.536], [7.799, 5.153, 8.451], [1.619, 5.857, 2.309], [1.382, 2.668, 2.6], [10.319, 8.84, 3.216], [0.719, 9.108, 5.89], [1.252, 7.453, 10.242], [7.435, 9.296, 7.5], [5.084, 3.878, 0.394], [4.236, 4.675, 5.189], [7.71, 1.051, 5.519], [6.506, 2.263, 9.09], [7.823, 4.137, 1.935], [5.835, 8.549, 1.47], [3.889, 0.903, 8.739], [7.974, 6.956, 2.888], [5.268, 2.043, 6.363]]}}, "run_times": ["melt and quench on the learned potential PET-MAD-S 1.6 (with VASP's single points, to correct its pressure), 6 runs (96 to 99 atoms): 2,886 to 4,764 s each on 4 vCPUs (AMD EPYC, Intel Xeon).", "r²SCAN+rVV10 relaxation in VASP, 6 runs (96 to 99 atoms): 209 to 421 s each on 16 vCPUs (AMD EPYC).", "r²SCAN response to a field in VASP, 4 runs (96 to 99 atoms): 424 to 922 s each on 16 vCPUs (AMD EPYC, Intel Xeon).", "r²SCAN+rVV10 force constants in VASP, 4 runs (96 to 99 atoms): 357 to 419 s each on 16 vCPUs (AMD EPYC, Intel Xeon).", "r²SCAN+rVV10 elastic constants in VASP, 6 runs (96 to 99 atoms): 604 to 929 s each on 16 vCPUs (AMD EPYC).", "HSE06 levels in VASP, 4 runs (96 to 99 atoms): 83 to 136 s each on 16 vCPUs (AMD EPYC).", "r²SCAN optical spectrum in VASP, 4 runs (96 to 99 atoms): 357 to 696 s each on 16 vCPUs (AMD EPYC)."]}